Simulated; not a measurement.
{"formula": "YNi2Al5", "space_group": "I4/mmm", "property": "optical response and colour of a metal", "method": {"name": "r²SCAN", "program": "dft", "known_error": "In our tests on 21 metals, its reflectance near 633 nm missed the measured one by 4 percentage points in the median, but by 19 to 28 in copper, TiN and AuAl₂, and in an earlier test by 38 in VN."}, "notes": ["The spectrum is that of independent particles, without local fields or spin–orbit coupling. The free electrons' damping isn't calculated, but taken as 0.1 eV. The transitions between bands are smeared by 0.1 eV, and their lifetimes, which would smooth peaks and dips, are left out.", "A reflectance is a flat surface's at normal incidence, and the colour is that of its mirror reflection in daylight. They and ε are means over polarisations. The film is free-standing and has that mean ε, and the sunlight is AM1.5G. The sphere is far smaller than the wavelength, and a value for a range is a mean over photon energy. The dip is the lowest clear local minimum from 390 to 750 nm, and its place is only rough.", "The lowest plasmon is taken as the first energy at which ε₁ rises through zero with an ε₂ under 2, or under 5 if that zero is sharp. The strongest peak of energy loss can lie far higher. Over 8 eV ε₁ often grazes zero, so the plasmon can be many eV wide, and another zero could have counted. Its energy hasn't been tested against measurement."], "caution": "The crystal's structure or ground state is in some doubt; see the notes after the results.", "structure": {"cell": {"a": 4.09, "c": 14.851}, "sites": [["Y", "2a", 0, 0, 0], ["Ni", "4e", 0, 0, 0.2376], ["Al", "2b", 0, 0, 0.5], ["Al", "8g", 0, 0.5, 0.1529]], "relaxed_in": "r²SCAN", "starting_structure": "a calculated one from the Alexandria database"}, "values": {"unscreened_plasma_energy_of_free_electrons_eV": 5.4, "least_unscreened_plasma_energy_over_polarisations_eV": 4.37, "polarisation_of_plasmon_and_onset": "across c", "lowest_plasmon_eV": 16.28, "interband_onset_eV": null, "reflectance_percent": {"450 nm": 49, "550 nm": 46, "633 nm": 49, "650 nm": 49}, "permittivity_at_633_nm": {"ε1": 0.91, "ε2": 17}, "dip_in_reflectance": {"wavelength_nm": 520, "reflectance_percent": 44}, "interband_ε2": {"0.5 eV": 61, "0.75 eV": 33, "1 eV": 18, "1.25 eV": 17, "1.5 eV": 16, "2 eV": 16, "3 eV": 18, "5 eV": 9.0}, "colour_CIELAB": {"L*": 74, "a*": 4, "b*": -3, "C*": 5}, "sunlight_absorbed_by_an_opaque_piece_percent": 42, "daylight_through_a_10_nm_film_percent": 29, "width_of_hyperbolic_range_eV": 0.0, "absorption_of_a_small_sphere_in_water_um2_per_um3": {"400 to 700 nm": 14, "700 to 1350 nm": 7.1}, "mean_interband_ε2_from_800_to_2500_nm": 26}, "ground_state": {"method": "r²SCAN", "program": "dft", "energy_above_hull_meV_per_atom": 83, "magnetic_order": "none"}, "notes_on_the_results": {"notes": ["The free electrons' plasma energy is 5.40 eV (5.8 across c and 4.4 along c). The plasmon is given for light polarised across c, where the crystal conducts best. That polarisation's ε₁ first rises through zero at 1.87 eV, but with an ε₂ of 13 that is too damped to count as a plasmon. The lowest zero that is sharp, or has little loss, is the plasmon at 16.28 eV.", "Up to 8 eV, the mean ε₂ of the transitions between bands has a local peak of 19 at 2.9 eV. For light polarised across c, the ε₂ of the transitions between bands is already over 1 at 0.3 eV, the lowest energy that is looked at, so no onset is given. A clear window, in which it stays under 1 just above the plasmon, is looked for only where the plasmon lies under 5 eV.", "At 633 nm, by axis, ε is 0.81 + 13i across c and 1.1 + 26i along c. Depending on the polarisation, it reflects 45% across c and 57% along c, a contrast of 12 points.", "The absorption of a small sphere of it in water has no strong, clear peak between 0.5 and 5 eV, but rises to 60 μm² per μm³ by 5 eV. The sphere's plasmon needs ε₁ near −3.5 and a small ε₂.", "From 1.08 eV to 1.87 eV, ε₁ is negative for one polarisation and positive for another, and that is the widest of several such stretches. But to count as hyperbolic it has to be larger in size than ε₂ in both, and no such range is 0.05 eV wide. Within that stretch it comes nearest at 1.36 eV, where ε is −13 + 15i across c and 7.8 + 24i along c.", "The remaining notes are on the crystal's structure and ground state.", "Another structure of this formula, one built by analogy with a form of CeNi₂Al₅, in space group Immm, lies 72 meV per atom below the crystal."]}, "run_times": {"this_property": ["r²SCAN single point with independent-particle optics (8 atoms, 512 k-points, 86 bands, k·p interpolation between the k-points): 55 s on 4 vCPUs (Intel Xeon)."]}}